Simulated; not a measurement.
{"formula": "Ta2Mn3Fe", "space_group": "P6_3/mmc", "property": "altermagnetism and spin splitting", "method": {"name": "r²SCAN", "program": "dft", "known_error": "Its classing of a given order agreed with a second analysis for all 137 antiferromagnets in our tests, so it is as sure as the calculated order and structure."}, "notes": ["The values leave out spin–orbit coupling.", "The remaining notes are on the crystal's structure and ground state.", "r²SCAN puts the magnetic metals Cr, Fe and Co too low in energy beside many of their compounds, so one that has been made can seem unstable, most of all where that element is among its competing phases.", "A non-collinear magnetic order, of which none was calculated, may be lower.", "r²SCAN can give a metal moments that are too large, or that the real one lacks, and can choose the wrong order."], "caution": "The crystal's structure or ground state is in some doubt; see the notes after the results.", "values": {"is_altermagnet": false, "largest_spin_moment_within_a_sphere_μB": 2.25, "best_other_order_less_best_altermagnet_meV_per_magnetic_atom": -64}, "structure": {"cell": {"a": 4.877, "c": 7.911}, "sites": [["Ta", "4f", "1/3", "2/3", 0.0657], ["Mn", "6h", 0.8305, 0.661, 0.25], ["Fe", "2a", 0, 0, 0]], "relaxed_in": "r²SCAN", "starting_structure": "a guess, made by putting other elements into another crystal's structure, and relaxing or resizing it with learned potentials"}, "ground_state": {"method": "r²SCAN", "program": "dft", "energy_above_hull_meV_per_atom": 24, "magnetic_order": "antiferromagnetic"}, "notes_on_the_results": {"notes": ["In the calculated order, spins are opposed in 2/3 of the Mn–Mn pairs at 2.40 Å and in none of the Fe–Mn pairs at 2.44 Å. The real crystal's pattern can be another.", "It isn't an altermagnet, since a translation takes one spin's atoms to the other's, which makes the two spins' bands the same at every k-point. Of the orders that were searched, the best altermagnet lies 64 meV per Mn or Fe atom higher. That compares the best order of each sort on the structure and k-points of the search's rougher runs, and so leaves out what each gains by relaxing.", "The remaining notes are on the crystal's structure and ground state.", "In its magnetic order, a distortion strains the crystal by up to 1.1% and shifts atoms by up to 0.04 Å, which is averaged out in the structure that is given."]}}